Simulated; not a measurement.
{"formula": "Sc3In3ZrSe8", "space_group": "R-3m", "property": "point defect", "of": {"defect": "Mg on Sc's site"}, "method": {"name": "r²SCAN+rVV10 supercell at one k-point, searched from several starting structures in PBEsol, corrected for its size, and set against HSE06's band edges", "program": "VASP 6.6.1, with our DFT code for the band edges and the permittivity, and pydefect 0.10.1 for the correction", "known_error": "Twenty-four acceptors' levels were 0.26 eV from measured ones on average, and mostly too deep; formation energies were 0.5 eV off for Schottky and Frenkel pairs, nearly all in halides, and a like calculation of neutral oxygen vacancies was 0.8 eV off; those tests had no host whose gap r²SCAN closes."}, "notes": ["Charges from +1 to −1 were calculated, in a supercell of 60 atoms whose images lie 11.7 Å apart. There, at one mean-value k-point, away from Γ, VASP relaxed eight defect structures with PBEsol, and then, with r²SCAN+rVV10, the best at each charge that the defect held. A relaxation stops, often at its first step in the second functional, once it is predicted to gain under 4 meV more in the first or 8 meV in the second, and that gain is counted. One that runs out of steps may have up to 50 meV left. The size correction (after Kumagai and Oba) uses a static permittivity of 26 to 39 by axis, from our DFT code's perturbation theory with r²SCAN. That functional gives this crystal next to no gap, so the permittivity is a rough one, from a coarse k-mesh that avoids the points of high symmetry, and with the response to a field in HSE06."], "caution": "Some of these results are doubtful; see the notes after them.", "structure": {"cell": {"a": 7.719, "c": 22.773}, "sites": [["Sc", "9d", 0.5, 0, 0.5], ["In", "9e", 0.5, 0, 0], ["Zr", "3b", 0, 0, 0.5], ["Se", "6c", 0, 0, 0.2335], ["Se", "18h", 0.1662, 0.8338, 0.568]], "relaxed_in": "r²SCAN+rVV10", "starting_structure": "a calculated one from the Alexandria database"}, "values": {"host_band_gap_eV": 0.29, "stable_charges": [0, -1], "transition_levels": [{"charges": "0/-1", "above_valence_band_eV": 0.0, "below_conduction_band_eV": 0.29, "kind": "shallow acceptor"}], "formation_energy_with_fermi_level_at_valence_band_top_eV": {"0": 0.23, "-1": 0.23}, "formation_energy_with_fermi_level_in_mid_gap_eV": 0.08, "growth_for_these_energies": {"favours_the_defect": "most", "chemical_potentials_from_elements_at_0_K_eV": {"Mg": -1.64, "Sc": -2.98}, "in_equilibrium_with": ["the phases into which the crystal would decompose, in its place", "elemental In", "solid InSe from the Materials Project", "solid Sc₂Se₃ from the Materials Project", "solid MgSe from the Materials Project"]}}, "ground_state": {"method": "r²SCAN+rVV10", "program": "our DFT code", "energy_above_hull_meV_per_atom": 26, "magnetic_order": "none"}, "notes_on_the_results": {"notes": ["Aligned by the mean electrostatic potential, HSE06's valence-band top lies 0.07 eV below r²SCAN+rVV10's, and its conduction-band bottom 0.24 eV above r²SCAN+rVV10's, whose bands overlap by 0.02 eV with the supercell's settings. Since its bands meet or nearly do, r²SCAN+rVV10's edges needn't be the same states as HSE06's, so whatever rests on them is rough. Unless it is said below, a deep level stays put while those edges move, so its depth changes by that edge's shift.", "The level (0/−1) is shallow: no deeper state of its hole was found by a search that began in PBEsol, and a hydrogen-like model with a calculated band mass of 0.22 free-electron masses binds it by under 0.01 eV.", "At a charge of −1, it has 6 Se at 2.69 to 2.75 Å, where Sc had 6 Se at 2.71 Å.", "These energies put the crystal 26 meV per atom above its competing phases of other formulas, which is within the functional's error, so it is taken as level with them, which narrows the chemical potentials' range or fixes them.", "With the Fermi level less than 0.06 eV below the conduction-band bottom its energy is below zero, so it would form until it had pushed the Fermi level back.", "With so narrow a gap in r²SCAN the bands are far from parabolic, so the band mass is rough, and so is a shallow level's depth. Only the nearest neighbours are listed, so longer bonds may be left out.", "The remaining notes are on the crystal's structure and ground state.", "The ground state's bands, in r²SCAN+rVV10, touch or overlap only slightly, and that functional can close a real gap."]}, "run_times": {"this_property": ["Our DFT code, r²SCAN single point, 2 runs (15 atoms): 10 s (25 k-points) and 17 s (100 k-points) on 4 vCPUs (AMD EPYC).", "Our DFT code, r²SCAN single point (15 atoms, 245 k-points): 9 s on 16 vCPUs (AMD EPYC).", "Our DFT code, r²SCAN single point with band energies, 2 runs (15 atoms, 4×4×4 k-mesh): 11 s (bands at 51 k-points) and 30 s (bands at 249 k-points) on 16 vCPUs (AMD EPYC).", "Our DFT code, r²SCAN single point with band energies, 2 runs (15 atoms, 4×4×4 k-mesh): 16 s (bands at 7 k-points) and 23 s (bands at 17 k-points) on 4 vCPUs (AMD EPYC).", "Our DFT code, HSE06 single point with band energies, 2 runs (15 atoms, 50 k-points): 2.0 min (bands at 1 k-point) and 4.1 min (bands at 3 k-points) on 16 vCPUs.", "Our DFT code, r²SCAN single point with band energies (15 atoms, 4×4×4 k-mesh, bands at 4 k-points): 20 s on 4 vCPUs (Intel Xeon).", "Our DFT code, r²SCAN DFPT permittivity and Born charges with their ground state (15 atoms, 25 k-points): 6.4 min on 16 vCPUs (Intel Xeon).", "Our DFT code, HSE06 DFPT permittivity and Born charges with their ground state (15 atoms, 25 k-points): 63 min on 32 vCPUs (Intel Xeon).", "Our DFT code, r²SCAN DFPT Γ-point phonons with their ground state (15 atoms, 25 k-points): 32 min on 16 vCPUs (Intel Xeon).", "pydefect, finite-size charge corrections, 7 runs: 2 to 3 s each on 4 vCPUs, summing to 17 s.", "Its runs, timed or not, include those on the perfect crystal, and any on an element, but not those behind its hull of competing phases."]}}